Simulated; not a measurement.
{"formula": "PbGa2I6", "space_group": "R3", "property": "refractive index and optical absorption", "method": {"name": "r²SCAN+rVV10 by independent particles, moved to HSE06's gap, without excitons, local fields, phonons or spin–orbit coupling", "program": "dft", "known_error": "In our tests on 54 crystals with direct gaps over 1.2 eV, it missed the refractive index measured below the gap by 3% on average, while Abbe numbers were about a quarter too high, and absorption near the edge was often only half the measured."}, "notes": ["Local fields would lower the index and the absorption most for light polarised perpendicular to its layers. In our tests on four layered semiconductors, that index less the one within the layers was 0.2 to 0.6 too high, so a large birefringence may be half the real one, and a small one many times too small or of the wrong sign. If p, d or f levels of Pb and I form a band edge, spin–orbit coupling mixes them, which can shrink the spread between polarisations.", "The onsets share the error of HSE06's gap. In our tests on ten halides of Tl or Pb, HSE06 without spin–orbit coupling missed the measured gap by 0.3 eV on average, either way.", "In our tests on five halides of Tl or Pb, HSE06's gap with the coupling was 0.4 to 1.0 eV narrower than the measured one.", "Coordinates of k are in the reciprocal axes of the conventional cell.", "The remaining notes are on the crystal's structure and ground state.", "Without spin–orbit coupling, the gap in r²SCAN+rVV10 of a halide of Tl or Pb is typically about 10% too narrow.", "With spin–orbit coupling a gap in r²SCAN+rVV10 is usually too narrow, so it needn't be nearer the real one than the gap without."], "caution": "Some of these results are doubtful; see the notes after them.", "structure": {"cell": {"a": 7.385, "c": 23.118}, "sites": [["Pb", "3a", 0, 0, 0], ["Ga", "3a", 0, 0, 0.2811], ["Ga", "3a", 0, 0, 0.3844], ["I", "9b", 0.0009, 0.338, 0.0911], ["I", "9b", 0.0017, 0.6656, 0.9082]], "relaxed_in": "r²SCAN+rVV10", "starting_structure": "a calculated one from the Alexandria database"}, "values": {"refractive_index_at_long_wavelengths": 2.29, "electronic_permittivity": 5.26, "refractive_index_at_589_nm": 2.46, "refractive_index_at_589_nm_by_polarisation": {"across c": 2.45, "along c": 2.47}, "birefringence_at_long_wavelengths": 0.018, "birefringence_at_589_nm": 0.023, "abbe_number": 9.4, "onset_of_direct_absorption_at_1_per_μm_eV": 2.97, "onset_above_band_gap_eV": 0.09, "onset_of_direct_absorption_at_10_per_μm_eV": 3.2, "direct_absorption_at_589_nm_per_μm": 0, "efficiency_of_an_ideal_solar_cell_0.5_μm_thick_by_direct_absorption_percent": 4.9}, "ground_state": {"method": "r²SCAN+rVV10", "program": "dft", "energy_above_hull_meV_per_atom": 0, "magnetic_order": "none"}, "notes_on_the_results": {"notes": ["Every transition is moved up by 0.42 eV, which makes the least direct gap 2.88 eV, as in HSE06. That is also its band gap.", "The transition across r²SCAN+rVV10's least direct gap, at the zone-boundary point k = (0, 0, 1.5), is allowed: its Kane energy 2|p|²/m is 1.07 eV, as a mean over polarisations (0.00 across c and 3.2 along c).", "Some polarisation reaches 1 per μm at 2.90 eV, and at 3.17 eV all of them do, a spread of 0.27 eV. By axis, it is first reached at 3.17 eV across c and 2.90 eV along c.", "Up to 10 eV, the mean ε₂, smoothed by 0.1 eV, has peaks of 2.9 at 3.3 eV, 12 at 5.0 eV and 4.8 at 7.1 eV.", "Sunlight (AM1.5G) offers 2.5 mA/cm² above the band gap of 2.88 eV, of which a film 500 nm thick on a mirror, with no reflection at its front, absorbs 2.1. With only the radiative loss of a perfect absorber with that gap, a film's efficiency would be 4.9%.", "Spin–orbit coupling, which is left out, narrows the least direct gap by 0.44 eV, and may move the onsets by as much. The Abbe number would be lower, with the edge so near to blue light. A solar cell's efficiency could be far from this one."]}, "run_times": {"this_property": ["HSE06 single point with band energies (9 atoms, 25 k-points, bands at 5 k-points): 25 s on 16 vCPUs (AMD EPYC).", "r²SCAN+rVV10 single point with independent-particle optics (9 atoms, 4×4×4 k-mesh, 132 bands, k·p interpolation between the k-points): 2.2 min on 4 vCPUs (Intel Xeon).", "r²SCAN+rVV10 single point with independent-particle optics (9 atoms, 4×4×4 k-mesh, 1 k-point for the optics, 21 empty bands): 2.1 min on 4 vCPUs (Intel Xeon).", "Together these used 24 vCPU-minutes."]}}